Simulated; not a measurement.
{"formula": "MgNiIrSn", "space_group": "F-43m", "property": "optical response and colour of a metal", "method": {"name": "r²SCAN", "program": "dft", "known_error": "In our tests on 21 metals, its reflectance near 633 nm missed the measured one by 4 percentage points in the median, but by 19 to 28 in copper, TiN and AuAl₂, and in an earlier test by 38 in VN."}, "notes": ["The spectrum is that of independent particles, without local fields or spin–orbit coupling. The free electrons' damping isn't calculated, but taken as 0.1 eV. The transitions between bands are smeared by 0.1 eV, and their lifetimes, which would smooth peaks and dips, are left out.", "A reflectance is a flat surface's at normal incidence, and the colour is that of its mirror reflection in daylight. They and ε are means over polarisations. The film is free-standing and has that mean ε, and the sunlight is AM1.5G. The sphere is far smaller than the wavelength, and a value for a range is a mean over photon energy. The dip is the lowest clear local minimum from 390 to 750 nm, and its place is only rough.", "The lowest plasmon is taken as the first energy at which ε₁ rises through zero with an ε₂ under 2, or under 5 if that zero is sharp. The strongest peak of energy loss can lie far higher. Over 8 eV ε₁ often grazes zero, so the plasmon can be many eV wide, and another zero could have counted. Its energy hasn't been tested against measurement."], "caution": "The crystal's structure or ground state is in some doubt; see the notes after the results.", "values": {"unscreened_plasma_energy_of_free_electrons_eV": 6.0, "lowest_plasmon_eV": 17.7, "interband_onset_eV": null, "reflectance_percent": {"450 nm": 43, "550 nm": 47, "633 nm": 48, "650 nm": 48}, "permittivity_at_633_nm": {"ε1": -0.6, "ε2": 13}, "dip_in_reflectance": {"wavelength_nm": 480, "reflectance_percent": 42}, "interband_ε2": {"0.5 eV": 52, "0.75 eV": 18, "1 eV": 13, "1.25 eV": 11, "1.5 eV": 10, "2 eV": 13, "3 eV": 13, "5 eV": 6.2}, "plasmonic_quality_−ε1/ε2_at_633_nm": 0.05, "colour_CIELAB": {"L*": 74, "a*": 1, "b*": 3, "C*": 4}, "sunlight_absorbed_by_an_opaque_piece_percent": 40, "daylight_through_a_10_nm_film_percent": 35, "absorption_of_a_small_sphere_in_water_um2_per_um3": {"400 to 700 nm": 19, "700 to 1350 nm": 8.6}, "mean_interband_ε2_from_800_to_2500_nm": 17}, "structure": {"cell": {"a": 6.241}, "sites": [["Mg", "4a", 0, 0, 0], ["Ni", "4c", 0.25, 0.25, 0.25], ["Ir", "4d", 0.75, 0.75, 0.75], ["Sn", "4b", 0.5, 0.5, 0.5]], "relaxed_in": "r²SCAN", "starting_structure": "a calculated one from the Alexandria database"}, "ground_state": {"method": "r²SCAN", "program": "dft", "energy_above_hull_meV_per_atom": 63, "magnetic_order": "none", "kind_of_order_is_decided_in_this_method": false}, "notes_on_the_results": {"notes": ["The mean ε₁ first rises through zero at 2.39 eV, but with an ε₂ of 11 that is too damped to count as a plasmon. The lowest zero that is sharp, or has little loss, is the plasmon at 17.70 eV.", "Up to 8 eV, the mean ε₂ of the transitions between bands has local peaks of 13 at 2.9 eV, 9.4 at 4.5 eV and 11 at 7.2 eV. It is already over 1 at 0.3 eV, the lowest energy that is looked at, so no onset is given. A clear window, in which it stays under 1 just above the plasmon, is looked for only where the plasmon lies under 5 eV.", "Between 0.5 and 5 eV, a small sphere of it in water absorbs with its most prominent peak at 4.88 eV, where its cross-section for each volume is 57 μm² per μm³ and ε is 0.57 + 6.7i. The sphere's plasmon needs ε₁ near −3.5 and a small ε₂.", "The remaining notes are on the crystal's structure and ground state.", "The magnetic order is undecided, since the lowest states are too close to rank with confidence."]}, "run_times": {"this_property": ["r²SCAN single point with independent-particle optics (4 atoms, 1,024 k-points, 61 bands, k·p interpolation between the k-points): 50 s on 4 vCPUs (Intel Xeon)."]}}